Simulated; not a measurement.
{"formula": "MnRu3", "space_group": "Pmmn", "property": "orbital make-up of the electronic states", "method": {"name": "r²SCAN, with Löwdin's projections of the states", "program": "our DFT code", "known_error": "In our tests on 61 crystals, our DFT code and VASP agreed within 0.05 eV on a centre and 1 point on a share nine times in ten, but another choice of orbitals often changes a share by 10 to 60% of itself, and typically moves a centre by 0.1 eV, or by 0.3 for an early metal's d and 0.7 for a metal's p."}, "notes": ["Our DFT code projects the states on free atoms' orbitals, made orthogonal by Löwdin's method, and our own script averages over energy, so counts and shares are approximate.", "A shell's centre is the mean energy of the middle 80% of its filled states, over all its element's atoms, and its marks are the means around their 10% and 90% points. Its count includes its share of the bonds, so a formally empty shell has one too.", "Energies are from the Fermi level, and states are counted down to −12 eV. A shell may have gaps between its marks, so its centre is a mean and needn't be a level. Weight in a distant band can pull a mark far out, and the centre too.", "Densities of states are of both spins, and are converged to about 5%, except beside narrow peaks and in dips. Those at the Fermi level are averaged over about 0.1 eV, so beside a steep edge they take in its tail.", "The rest of the states lies in shells that aren't named, such as most elements' outer s, or in no orbital, as between the atoms. Most metals' empty p shells aren't projected on, so their neighbours' counts and shares take in part of that weight.", "The remaining notes are on the crystal's structure and ground state.", "r²SCAN can give a metal moments that are too large, or that the real one lacks, and can choose the wrong order."], "caution": "The crystal's structure or ground state is in some doubt; see the notes after the results.", "values": {"filled_shells": {"Mn 3d": {"electrons_per_atom": 5.6, "centre_eV": -2.75, "lower_mark_eV": -4.9, "upper_mark_eV": -0.8}, "Ru 4d": {"electrons_per_atom": 7.2, "centre_eV": -3.03, "lower_mark_eV": -5.3, "upper_mark_eV": -0.7}}, "states_at_the_fermi_level_per_eV_per_atom": 0.78, "mean_states_per_eV_per_atom_in_ranges_from_the_fermi_level": {"−1.5 to 0 eV": 1.11, "−0.3 to 0 eV": 0.93, "0 to 0.3 eV": 0.7, "0 to 1.5 eV": 0.93}, "shares_at_the_fermi_level_percent": {"Ru 4d": 73, "Mn 3d": 17, "the rest": 10}, "states_at_the_fermi_level_per_eV_per_atom_of_its_element": {"Mn 3d": 0.53, "Ru 4d": 0.77}}, "structure": {"origin_choice": 2, "cell": {"a": 4.287, "b": 5.358, "c": 4.67}, "sites": [["Mn", "2a", 0.25, 0.25, 0.1654], ["Ru", "2b", 0.25, 0.75, 0.1627], ["Ru", "4e", 0.25, 0.5009, 0.663]], "relaxed_in": "r²SCAN", "starting_structure": "a calculated one from the Alexandria database"}, "ground_state": {"method": "r²SCAN", "program": "our DFT code", "energy_above_hull_meV_per_atom": 49, "magnetic_order": "antiferromagnetic"}, "notes_on_the_results": {"notes": ["Within 1.5 eV of the Fermi level the density of states, per eV and atom and averaged over about 0.1 eV, is highest (1.39) at +1.45 eV. Within 1.5 eV of the Fermi level it is lowest (0.67) at +0.60 eV.", "The remaining notes are on the crystal's structure and ground state.", "Another structure of this formula, one from the Materials Project in space group P6_3/mmc, lies 14 meV per atom below the crystal.", "The ground state leaves out spin–orbit coupling, which is strong on Ru, and can change or remove the moments, and with them the order and any gap."]}, "run_times": {"this_property": ["Our DFT code, r²SCAN single point with density of states (16 atoms, 224 k-points, 1,260-point k-mesh for the density of states, spin-polarised): 49 s on 16 vCPUs (AMD EPYC)."]}}